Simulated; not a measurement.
{"formula": "Y3InAl", "space_group": "Cmcm", "property": "Bader charges", "method": {"name": "r²SCAN, with Bader's analysis of the density", "program": "our DFT code", "known_error": "In our tests on over 100 crystals, our DFT code's and VASP's mean charges of an element differed by 0.01 e in the median, and by about 0.3 e at most, in perchlorates, where our DFT code's match a calculation with all the electrons."}, "notes": ["A Bader charge is not an oxidation state: in a salt it's usually smaller, and in an alloy it also counts how the atoms share the space.", "Our own script averages the atoms' charges, and gives any maximum of the density on a bond between two like atoms of a non-metal or metalloid to those atoms.", "Electrons between the atoms, as in an electride, count as an atom's unless the density has a maximum there."], "caution": "Some of these results are doubtful; see the notes after them.", "values": {"mean_charges_e": {"Y": null, "In": -1.56, "Al": -1.41}, "mean_basin_volumes_Å3": {"Y": 21.5, "In": 34.6, "Al": 31.8}, "electrons_outside_the_atoms_per_formula_unit": null}, "structure": {"cell": {"a": 4.926, "b": 22.077, "c": 4.926}, "sites": [["Y", "4c", 0, 0.0626, 0.25], ["Y", "4c", 0, 0.25, 0.25], ["Y", "4c", 0, 0.4373, 0.25], ["In", "4c", 0, 0.6556, 0.25], ["Al", "4c", 0, 0.8444, 0.25]], "relaxed_in": "r²SCAN", "starting_structure": "a calculated one from the Alexandria database"}, "ground_state": {"method": "r²SCAN", "program": "our DFT code", "energy_above_hull_meV_per_atom": 99, "magnetic_order": "ferromagnetic", "kind_of_order_is_decided_in_this_method": false}, "notes_on_the_results": {"notes": ["The density has maxima away from the nuclei, whose 0.31 electrons per formula unit belong to no atom.", "Some are so faint that a small change of the density could remove them. Y has +1.09 e with them and about +0.99 without, so its charge is not settled.", "The basins leave out 2% of the cell, where the density is under 0.001 electrons per bohr³ or belongs to no atom.", "The remaining notes are on the crystal's structure and ground state.", "Started from a learned potential's guess instead, DFT relaxes the crystal into another form, with space group Cmcm and 26.80 Å³ per atom, which is 14 meV per atom lower, and which the energy above the hull doesn't count.", "The magnetic order is undecided, since the lowest states are too close to rank with confidence. DFT often gives a metal weak moments that the real one lacks, so this one's may not be real."]}, "run_times": {"this_property": ["Our DFT code, r²SCAN single point with Bader charges (10 atoms, 360 k-points, spin-polarised): 28 s on 16 vCPUs (AMD EPYC)."]}}